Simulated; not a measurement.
{"formula": "NbFePd6", "space_group": "P4/mmm", "property": "plasma frequency and Fermi velocity", "method": {"name": "r²SCAN", "program": "The DFT code and BoltzTraP2 26.3.1", "known_error": "In our tests on 28 metals, its plasma frequencies missed the measured ones by 13% in the median and were mostly too high, most of all in the magnets Fe and FeSn, at 1.7 and 2.6 times the measured."}, "notes": ["BoltzTraP2 interpolated the bands from 2673 irreducible k-points. The sums over the Fermi surface are at 300 K, without spin–orbit coupling, averaged over magnetic domains. The plasma frequency is Drude's, unscreened. All electrons are taken to have one mean free path λ, which isn't calculated. Correlations that make electrons heavier are left out.", "These are the figures of the magnetic order that is given, and can change much with that order.", "The remaining notes are on the crystal's structure and ground state.", "r²SCAN can give a metal moments that are too large, or that the real one lacks, and can choose the wrong order."], "caution": "The crystal's structure or ground state is in some doubt; see the notes after the results.", "structure": {"cell": {"a": 3.912, "c": 7.767}, "sites": [["Nb", "1a", 0, 0, 0], ["Fe", "1b", 0, 0, 0.5], ["Pd", "1c", 0.5, 0.5, 0], ["Pd", "1d", 0.5, 0.5, 0.5], ["Pd", "4i", 0, 0.5, 0.249]], "relaxed_in": "r²SCAN", "starting_structure": "a calculated one from the Alexandria database"}, "values": {"plasma_frequency_eV": 2.1, "rms_fermi_velocity_1e5_m_per_s": 2.77, "resistivity_times_mean_free_path_1e-16_ohm_m2": 34.8, "lowest_plasma_frequency_eV": 2.07, "highest_plasma_frequency_eV": 2.16, "resistivity_times_mean_free_path_along_best_axis_1e-16_ohm_m2": 29.7, "resistivity_times_mean_free_path_along_worst_axis_1e-16_ohm_m2": 38.0}, "ground_state": {"method": "r²SCAN", "program": "dft", "energy_above_hull_meV_per_atom": 0, "magnetic_order": "antiferromagnetic"}, "notes_on_the_results": {"notes": ["The plasma frequency is 2.07 eV in the ab plane and 2.16 along c, with a root mean square of 2.10. On their own k-mesh, these sums have 0.33 states per eV and atom at the Fermi level.", "The resistivity times λ is 38.0 × 10⁻¹⁶ Ω m² in the ab plane and 29.7 along c, with a harmonic mean of 34.8.", "The remaining notes are on the crystal's structure and ground state.", "In its magnetic order, a distortion strains the crystal by up to 0.3%, which is averaged out in the structure that is given."]}, "run_times": {"this_property": ["r²SCAN single point with band energies, 25 runs (16 atoms, 400 k-points, spin-polarised): from 45 s (bands at 63 k-points) to 1.9 min (bands at 297 k-points) on 16 vCPUs (AMD EPYC), summing to 31 min.", "BoltzTraP2, band interpolation and Boltzmann transport, 5 runs (16 atoms, 22 bands): from 5 s (400 irreducible k-points) to 52 s (2,673 irreducible k-points) on 4 vCPUs (AMD EPYC), summing to 82 s.", "Together these used 8.5 vCPU-hours."]}}